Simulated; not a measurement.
{"formula": "Au2B2SeS3", "space_group": "C2", "property": "Mössbauer parameters", "of": {"nucleus": "197Au"}, "method": {"name": "r²SCAN", "program": "dft", "known_error": "Those of linear gold(I) were 11 to 38% too small, and those of square-planar gold(III) up to 1.9 mm/s off, most of all where the measured one is near zero."}, "notes": ["Spin–orbit coupling is left out, which can move the gradients at and beside Au. In our tests it moved some heavy elements' by next to nothing, and Bi's in Bi₂Se₃ by over half.", "The line was fitted to shifts from −1.47 to +2.45 mm/s, so one outside that range may be further off.", "The remaining notes are on the crystal's structure and ground state.", "The gap in r²SCAN is typically 20 to 30% too narrow, by our tests.", "With spin–orbit coupling a gap in r²SCAN is usually too narrow, so it needn't be nearer the real one than the gap without."], "caution": "The crystal's structure or ground state is in some doubt; see the notes after the results.", "values": {"sites": {"Au": {"isomer_shift_mm_per_s": null, "quadrupole_splitting_mm_per_s": 3.21, "Vzz_1e21_V_per_m2": 30.2, "asymmetry": 0.11, "Vzz_axis": "at 89° to its shortest bond (to S)"}}}, "structure": {"cell": {"a": 10.581, "b": 5.369, "c": 5.576, "beta": 122.32}, "sites": [["Au", "4c", 0.1214, 0, 0.8038], ["B", "4c", 0.1324, 0.5211, 0.3888], ["Se", "2a", 0, 0.7155, 0], ["S", "2b", 0, 0.3689, 0.5], ["S", "4c", 0.2295, 0.2528, 0.3184]], "relaxed_in": "r²SCAN", "starting_structure": "a guess, made by putting other elements into a known structure and scaling its cell"}, "ground_state": {"method": "r²SCAN", "program": "dft", "energy_above_hull_meV_per_atom": 252, "magnetic_order": "none"}, "notes_on_the_results": {"notes": ["The parameters are for atoms at rest. Velocities are for the γ ray of 77.3 keV. The splitting has the sign of eQVzz, for the ground level's tabulated quadrupole moment Q of +547 mb (Stone, IAEA, INDC(NDS)-0833, 2021).", "At Au the isomer shift comes out as −2.21 mm/s.", "By Löwdin's projections in the DFT code, Au's d orbitals hold 9.79 electrons, and dxy + dx²−y² − (dxz + dyz)/2 − dz² is −0.01, with z along the axis of Vzz. These counts move charge from anions to cations, so they compare only between sites with like neighbours, and to about 0.03 electron. A positive imbalance makes Vzz more positive, but uneven p orbitals, which aren't counted, often outweigh it.", "The isomer shift is against a source in Pt, from the density at the nucleus by a straight line that is fitted to the measured shifts of 12 sites. It misses those by nearly a fifth of their range, so the shift isn't given as a value.", "The remaining notes are on the crystal's structure and ground state.", "The crystal's relaxation moved far from the starting structure.", "Started from a learned potential's guess instead, DFT relaxes the crystal into another form, with space group C2 and 16.65 Å³ per atom, which is 5 meV per atom lower, and which the energy above the hull doesn't count."]}, "run_times": {"this_property": ["r²SCAN single point with electric field gradients (8 atoms, 300 k-points): 20 s on 4 vCPUs (Intel Xeon).", "r²SCAN single point (8 atoms, 300 k-points): 22 s on 4 vCPUs (AMD EPYC).", "Together these used 2.8 vCPU-minutes."]}}